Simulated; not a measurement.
{"formula": "Sr3P", "space_group": "R-3m", "property": "Bader charges", "method": {"name": "r²SCAN+rVV10, with Bader's analysis of the density", "program": "our DFT code", "known_error": "In our tests on over 100 crystals, our DFT code's and VASP's mean charges of an element differed by 0.01 e in the median, and by about 0.3 e at most, in perchlorates, where our DFT code's match a calculation with all the electrons."}, "notes": ["Sites are numbered by element in the order of the structure's list, and are given only where an element's atoms differ by 0.05 e or more.", "A Bader charge is not an oxidation state: in a salt it's usually smaller, and in an alloy it also counts how the atoms share the space.", "Our own script averages the atoms' charges, and gives any maximum of the density on a bond between two like atoms of a non-metal or metalloid to those atoms."], "caution": "Some of these results are doubtful; see the notes after them.", "structure": {"cell": {"a": 4.428, "c": 32.376}, "sites": [["Sr", "3a", 0, 0, 0], ["Sr", "6c", 0, 0, 0.2149], ["P", "3b", 0, 0, 0.5]], "relaxed_in": "r²SCAN+rVV10", "starting_structure": "a calculated one from the Alexandria database"}, "values": {"mean_charges_e": null}, "ground_state": {"method": "r²SCAN+rVV10", "program": "our DFT code", "energy_above_hull_meV_per_atom": 75, "magnetic_order": "ferromagnetic", "kind_of_order_is_decided_in_this_method": false}, "notes_on_the_results": {"notes": ["A run for this analysis departs from the ground state's: a moment differs by 0.76 μB. So one of the two isn't converged, or they are in different states. For that reason its figures, which follow, don't count as the crystal's values.", "Bader charges, in e, as each element's mean: Sr +0.70 and P −2.10.", "Where an element's atoms differ, their charges by site are: Sr1 −0.54 and Sr2 +1.32.", "The atoms' regions have mean volumes, in Å³, of: Sr 45.8 and P 46.0.", "The remaining notes are on the crystal's structure and ground state.", "The magnetic order is undecided, since no order with opposed spins was tried. DFT often gives a metal weak moments that the real one lacks, so this one's may not be real."]}, "run_times": {"this_property": ["Our DFT code, r²SCAN+rVV10 single point with Bader charges, 2 runs (4 atoms, 1,350 k-points, spin-polarised): 33 to 37 s each on 16 vCPUs (AMD EPYC)."]}}